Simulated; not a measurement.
{"formula": "La5Au3Al17", "space_group": "I4mm", "property": "Mössbauer parameters", "of": {"nucleus": "197Au"}, "method": {"name": "r²SCAN", "program": "dft", "known_error": "Those of linear gold(I) were 11 to 38% too small, and those of square-planar gold(III) up to 1.9 mm/s off, most of all where the measured one is near zero."}, "notes": ["Spin–orbit coupling is left out, which can move the gradients at and beside Au. In our tests it moved some heavy elements' by next to nothing, and Bi's in Bi₂Se₃ by over half.", "The line was fitted to shifts from −1.47 to +2.45 mm/s, so one outside that range may be further off."], "caution": "Some of these results are doubtful; see the notes after them.", "structure": {"cell": {"a": 4.389, "c": 54.507}, "sites": [["La", "2a", 0, 0, 0], ["La", "2a", 0, 0, 0.1965], ["La", "2a", 0, 0, 0.3978], ["La", "2a", 0, 0, 0.5984], ["La", "2a", 0, 0, 0.7957], ["Au", "2a", 0, 0, 0.1246], ["Au", "2a", 0, 0, 0.3236], ["Au", "2a", 0, 0, 0.7242], ["Al", "2a", 0, 0, 0.0788], ["Al", "2a", 0, 0, 0.2776], ["Al", "2a", 0, 0, 0.4767], ["Al", "2a", 0, 0, 0.5236], ["Al", "2a", 0, 0, 0.6783], ["Al", "2a", 0, 0, 0.8759], ["Al", "2a", 0, 0, 0.9226], ["Al", "4b", 0, 0.5, 0.0504], ["Al", "4b", 0, 0.5, 0.1489], ["Al", "4b", 0, 0.5, 0.2482], ["Al", "4b", 0, 0.5, 0.3476], ["Al", "4b", 0, 0.5, 0.4496]], "relaxed_in": "r²SCAN", "starting_structure": "a guess, made by putting other elements into another crystal's structure, and relaxing or resizing it with learned potentials"}, "values": {"sites": {"Au1": {"isomer_shift_mm_per_s": null, "quadrupole_splitting_mm_per_s": 0.3, "Vzz_1e21_V_per_m2": 2.84, "asymmetry": 0, "Vzz_axis": "along c (towards a neighbouring Al)"}, "Au2": {"isomer_shift_mm_per_s": null, "quadrupole_splitting_mm_per_s": 0.24, "Vzz_1e21_V_per_m2": 2.25, "asymmetry": 0, "Vzz_axis": "along c (towards a neighbouring Al)"}, "Au3": {"isomer_shift_mm_per_s": null, "quadrupole_splitting_mm_per_s": 0.13}}}, "ground_state": {"method": "r²SCAN", "program": "dft", "energy_above_hull_meV_per_atom": 1, "magnetic_order": "none"}, "notes_on_the_results": {"notes": ["The parameters are for atoms at rest. Velocities are for the γ ray of 77.3 keV. The splitting has the sign of eQVzz, for the ground level's tabulated quadrupole moment Q of +547 mb (Stone, IAEA, INDC(NDS)-0833, 2021). A site's number counts its element's sites in the structure's order.", "At Au1 the isomer shift comes out as +4.85 mm/s.", "At Au1, a coarser mesh of k-points changes the quadrupole splitting by 0.02 mm/s.", "At Au2 the isomer shift comes out as +5.10 mm/s.", "At Au2, a coarser mesh of k-points changes the quadrupole splitting by 0.03 mm/s.", "At Au3 the isomer shift comes out as +5.01 mm/s.", "At Au3, a coarser mesh of k-points changes the quadrupole splitting by 0.04 mm/s.", "So its gradient, in 10²¹ V/m², isn't given as a value: Vzz = +1.22 along c (towards a neighbouring Al) and η = 0.", "By Löwdin's projections in the DFT code, Au1's d orbitals hold 9.52 electrons, and dxy + dx²−y² − (dxz + dyz)/2 − dz² is 0.00, with z along the axis of Vzz; Au2's d orbitals hold 9.52 electrons, and dxy + dx²−y² − (dxz + dyz)/2 − dz² is −0.01, with z along the axis of Vzz; Au3's d orbitals hold 9.52 electrons, and dxy + dx²−y² − (dxz + dyz)/2 − dz² is 0.00, with z along the axis of Vzz. These counts move charge from anions to cations, so they compare only between sites with like neighbours, and to about 0.03 electron. A positive imbalance makes Vzz more positive, but uneven p orbitals, which aren't counted, often outweigh it.", "The isomer shift is against a source in Pt, from the density at the nucleus by a straight line that is fitted to the measured shifts of 12 sites. It misses those by nearly a fifth of their range, so the shift isn't given as a value."]}, "run_times": {"this_property": ["r²SCAN single point with electric field gradients (25 atoms, 225 k-points): 1.9 min on 4 vCPUs (Intel Xeon).", "r²SCAN single point with electric field gradients on a coarser k-mesh as a check (25 atoms, 121 k-points): 2.8 min on 4 vCPUs (Intel Xeon).", "r²SCAN single point (25 atoms, 169 k-points): 31 s on 16 vCPUs (AMD EPYC).", "Together these used 27 vCPU-minutes."]}}